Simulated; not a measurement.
{"formula": "LaIr2P2", "space_group": "P4/nmm", "property": "electric field gradients and quadrupole couplings", "method": {"name": "r²SCAN", "program": "dft", "known_error": "These runs use's own PAW data, which differ from the ground state's."}, "notes": ["The gradients are for atoms at rest. Vzz is the tensor's principal value of largest size. A coupling is the size of eQVzz/h, for the isotope's tabulated quadrupole moment Q (Stone, IAEA, INDC(NDS)-0833, 2021). A site's number counts its element's sites in the structure's order.", "Spin–orbit coupling is left out, which can move the gradients at and beside Ir. In our tests it moved some heavy elements' by next to nothing, and Bi's in Bi₂Se₃ by over half."], "caution": "Some of these results are doubtful; see the notes after them.", "values": {"sites": {"La": {"Vzz_1e21_V_per_m2": -0.93, "asymmetry": 0.0, "isotope": "139La", "quadrupole_coupling_size_MHz": 4.65, "highest_NQR_line_MHz": 0.997}, "Ir1": {"Vzz_1e21_V_per_m2": -21.1, "asymmetry": 0.0, "Vzz_axis": "along c", "isotope": "191Ir", "quadrupole_coupling_size_MHz": 417, "highest_NQR_line_MHz": 209}, "Ir2": {"Vzz_1e21_V_per_m2": -0.83, "asymmetry": 0.0, "Vzz_axis": "along c (towards a neighbouring P)", "isotope": "191Ir", "quadrupole_coupling_size_MHz": 16.3, "highest_NQR_line_MHz": 8.14}, "P1": {"Vzz_1e21_V_per_m2": -2.51, "asymmetry": 0.0}, "P2": {"Vzz_1e21_V_per_m2": -0.56, "asymmetry": 0.0}}}, "structure": {"origin_choice": 2, "cell": {"a": 4.195, "c": 9.667}, "sites": [["La", "2c", 0.25, 0.25, 0.2579], ["Ir", "2a", 0.75, 0.25, 0], ["Ir", "2c", 0.25, 0.25, 0.6109], ["P", "2b", 0.75, 0.25, 0.5], ["P", "2c", 0.25, 0.25, 0.8614]], "relaxed_in": "r²SCAN", "starting_structure": "a calculated one from the Open Quantum Materials Database"}, "ground_state": {"method": "r²SCAN", "program": "dft", "energy_above_hull_meV_per_atom": 19, "magnetic_order": "none"}, "notes_on_the_results": {"notes": ["At Ir2, a coarser mesh of k-points changes the gradient by 10%.", "By Löwdin's projections in the DFT code, Ir1's d orbitals hold 8.03 electrons, and dxy + dx²−y² − (dxz + dyz)/2 − dz² is −0.20, with z along the axis of Vzz; Ir2's d orbitals hold 8.02 electrons, and dxy + dx²−y² − (dxz + dyz)/2 − dz² is −0.13, with z along the axis of Vzz. These counts move charge from anions to cations, so they compare only between sites with like neighbours, and to about 0.03 electron. A positive imbalance makes Vzz more positive, but uneven p orbitals, which aren't counted, often outweigh it.", "The gradient at Ir1 and Ir2 is less sure than the known error says.", "At La, P1 and P2, a coarser mesh of k-points may change the gradient by up to a quarter, or by 0.04 × 10²¹ V/m² where it is small.", "The remaining notes are on the crystal's structure and ground state.", "The crystal lies 19 meV per atom above another structure of this formula, one from our own calculations in space group C2."]}, "run_times": {"this_property": ["r²SCAN single point with electric field gradients (10 atoms, 2,352 k-points): 63 s on 4 vCPUs (Intel Xeon).", "r²SCAN single point with electric field gradients on a coarser k-mesh as a check (10 atoms, 1,152 k-points): 49 s on 4 vCPUs (Intel Xeon).", "r²SCAN single point (10 atoms, 576 k-points): 23 s on 4 vCPUs (AMD EPYC).", "Together these used 9.0 vCPU-minutes."]}}